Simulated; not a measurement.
{"formula": "Li3Ba2NbN4", "space_group": "C2/c", "property": "elastic stiffness", "method": {"name": "r²SCAN, from the stresses under small strains with the atoms relaxed, at 0 K", "program": "dft", "known_error": "In our tests of r²SCAN on semiconductors and insulators without moments, the bulk modulus was typically 6% from the measured one (167 crystals), and the shear modulus 4%, mostly too high (57)."}, "notes": ["The remaining notes are on the crystal's structure and ground state.", "The gap in r²SCAN is typically 20 to 30% too narrow, by our tests."], "caution": "Some of these results are doubtful; see the notes after them.", "values": {"bulk_modulus_GPa": null, "shear_modulus_GPa": null, "young_modulus_GPa": null, "poisson_ratio": null, "elastically_stable": null, "elastic_constants_GPa": null, "density_g_per_cm3": 4.79}, "structure": {"cell": {"a": 11.245, "b": 5.653, "c": 11.049, "beta": 118.75}, "sites": [["Li", "4e", 0, 0.1145, 0.25], ["Li", "8f", 0.1777, 0.2077, 0.544], ["Ba", "8f", 0.1518, 0.2821, 0.1113], ["Nb", "4e", 0, 0.6357, 0.25], ["N", "8f", 0.0777, 0.1611, 0.6624], ["N", "8f", 0.1376, 0.4282, 0.3873]], "relaxed_in": "r²SCAN", "starting_structure": "a calculated one from the Materials Project"}, "ground_state": {"method": "r²SCAN", "program": "dft", "energy_above_hull_meV_per_atom": 4, "magnetic_order": "none"}, "notes_on_the_results": {"notes": ["A strain of about 1% moves atoms by up to 0.23 Å, too far for the stresses to be taken as linear in it, so there are no reliable elastic constants. The crystal is very soft along that motion, or unstable. Atoms of the site Li1, counting that element's sites in the structure's order, move furthest, one of them roughly along [1−11], under the strain ε₂ = +1%, ε₄ = −1.5% (x along a and y in the plane of a and b).", "A linear fit to the stresses all the same gives, in GPa, C₁₁ = 149, C₁₂ = 40.0, C₁₃ = 55.4, C₂₂ = 62.6, C₂₃ = 20.3, C₃₃ = 134, C₄₄ = 12.4, C₅₅ = 41.0, C₆₆ = 20.7, C₁₅ = 1.2, C₂₅ = −4.0, C₃₅ = 8.9, C₄₆ = 8.2 (atoms relaxed under strains of about 1%, x along a and y in the plane of a and b). Hill's mean of those gives a bulk modulus of 57.4 GPa and a shear modulus of 24.6 GPa. These numbers may be far off, and don't count as results."]}, "run_times": {"this_property": ["r²SCAN relaxation in a fixed cell for the elastic constants, 8 runs (20 atoms, 64 k-points): from 10 s (5 steps) to 31 s (8 steps) on 16 vCPUs (AMD EPYC), summing to 2.8 min."]}}